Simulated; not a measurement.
{"formula": "Mg3Co3(AsO4)4", "space_group": "P2_1/c", "property": "refractive index and optical absorption", "method": {"name": "r²SCAN+U by independent particles, moved to HSE06's gap, without excitons, local fields, phonons or spin–orbit coupling", "program": "dft", "known_error": "We have no test on magnets, and in our tests on 54 other crystals with direct gaps over 1.2 eV, it missed the refractive index measured below the gap by 3% on average."}, "notes": ["In a magnet one shift for all transitions is crude, and those within an ion's own shell, which colour many such crystals, are missing.", "The onsets share the error of HSE06's gap. In our tests on 44 magnetic insulators of 3d metals, HSE06 missed the measured gap, mostly an edge of absorption, by 0.7 eV on average, and was usually too wide.", "The remaining notes are on the crystal's structure and ground state.", "In our tests on oxides, the gap in r²SCAN with a U missed measured ones by 0.5 eV on average, and was about as often too wide as too narrow.", "r²SCAN+U can choose the wrong magnetic order, or give one to a crystal that really has none."], "caution": "The crystal's structure or ground state is in some doubt; see the notes after the results.", "values": {"refractive_index_at_long_wavelengths": 1.77, "electronic_permittivity": 3.14, "refractive_index_at_589_nm": 1.8, "refractive_index_at_589_nm_by_polarisation": {"nearly perpendicular to the bc plane": 1.78, "along b": 1.81, "at 9° from c": 1.81}, "birefringence_at_long_wavelengths": 0.035, "birefringence_at_589_nm": 0.037, "abbe_number": 41, "onset_of_direct_absorption_at_1_per_μm_eV": 4.25, "onset_above_band_gap_eV": 0.21, "onset_of_direct_absorption_at_10_per_μm_eV": 5.66, "direct_absorption_at_589_nm_per_μm": 0, "efficiency_of_an_ideal_solar_cell_0.5_μm_thick_by_direct_absorption_percent": 0.0}, "structure": {"cell": {"a": 8.397, "b": 5.074, "c": 15.932, "beta": 111.61}, "sites": [["Mg", "2a", 0, 0, 0], ["Mg", "4e", 0.3244, 0.0489, 0.2912], ["Co", "2d", 0.5, 0, 0.5], ["Co", "4e", 0.195, 0.5008, 0.3706], ["As", "4e", 0.038, 0.0128, 0.646], ["As", "4e", 0.4127, 0.5041, 0.6025], ["O", "4e", 0.0198, 0.6827, 0.6273], ["O", "4e", 0.0935, 0.1776, 0.5722], ["O", "4e", 0.1573, 0.6041, 0.8499], ["O", "4e", 0.1873, 0.0991, 0.7488], ["O", "4e", 0.2448, 0.5741, 0.5088], ["O", "4e", 0.3977, 0.5985, 0.6985], ["O", "4e", 0.4259, 0.205, 0.9081], ["O", "4e", 0.5021, 0.6986, 0.8931]], "relaxed_in": "r²SCAN+U (U = 2.3 eV on Co)", "starting_structure": "a calculated one from the Materials Project"}, "ground_state": {"method": "r²SCAN+U", "program": "dft", "energy_above_hull_meV_per_atom": 38, "magnetic_order": "antiferromagnetic"}, "notes_on_the_results": {"notes": ["Every transition is moved up by 0.93 eV, which makes the least direct gap 4.04 eV, as in HSE06. That is also its band gap.", "The transition across r²SCAN+U's least direct gap is weak: its Kane energy 2|p|²/m is 0.03 eV, as a mean over polarisations. That is summed over the 2 transitions within about 0.03 eV of the lowest. The first transition at that point whose mean Kane energy is 1 eV or more lies 2.34 eV higher.", "Some polarisation reaches 1 per μm at 4.22 eV, and at 4.87 eV all of them do, a spread of 0.65 eV. The first polarisation lies along b and the last nearly perpendicular to the bc plane, 90° apart. In between, the strongest absorption falls back to 0.67 per μm, at 4.34 eV.", "Up to 11 eV, the mean ε₂, smoothed by 0.1 eV, has a peak of 2.2 at 8.2 eV.", "The remaining notes are on the crystal's structure and ground state.", "The electrons with a U may settle in several states, and the search for others didn't end, so a lower one may have been missed."]}, "run_times": {"this_property": ["HSE06 single point (104 atoms, 4 k-points, spin-polarised): 4.4 min on 32 vCPUs (AMD EPYC).", "r²SCAN+U single point with independent-particle optics (104 atoms, 36 k-points, 816 bands, k·p interpolation between the k-points, spin-polarised): 28 min on 32 vCPUs (Intel Xeon).", "r²SCAN+U single point with independent-particle optics (104 atoms, 36 k-points, 1 k-point for the optics, 214 empty bands, spin-polarised): 77 min on 16 vCPUs (Intel Xeon).", "Together these used 38 vCPU-hours."]}}